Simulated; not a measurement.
{"formula": "Pb3O4", "space_group": "P4_2/mbc", "property": "phonon spectrum", "method": {"name": "harmonic phonons by finite displacements in r²SCAN", "program": "The DFT code for the forces and phonopy 4.13 for the interpolation, with our own scripts for the force constants and sums", "known_error": "In our tests of r²SCAN on insulators without moments, the highest optical frequency at Γ, without any longitudinal shift, was typically 1.3% from the measured one (91 crystals) and the entropy at 298 K 1.2% (62), with nine in ten within about 6 and 4%, but one soft polar mode was 30% too low."}, "notes": ["The force constants are from frozen waves at 6 distinct wavevectors, on a superlattice that is at least 13 Å across.", "The LO–TO splitting is from Born charges and ε∞ found by perturbation theory with r²SCAN.", "The sums over the modes are given whether or not the crystal survives to each temperature, and leave out anharmonicity and thermal expansion.", "An instability between the calculated wavevectors could be missed, as could a weak one to a uniform strain.", "The Debye temperature is that of a Debye spectrum with the same mean frequency, and can lie far from the usual one, which rests on the sound waves.", "The dispersion's lines are in the reciprocal axes of the conventional cell, and run from Γ up to the wave that doubles the primitive cell. A point with * is interpolated, which is least sure for the lowest branches, and can make a real mode imaginary. At ζ = 0 the longitudinal modes have their shift for that direction.", "A negative frequency is an imaginary one.", "The vibrations are calculated without spin–orbit coupling, which can shift them with such heavy atoms.", "The remaining notes are on the crystal's structure and ground state.", "The gap in r²SCAN is typically 20 to 30% too narrow, by our tests."], "caution": "Some of these results are doubtful; see the notes after them.", "values": {"has_imaginary_modes": null, "highest_frequency_cm-1": 561, "optical_frequencies_at_gamma_cm-1": [33, 33, 42, 50, 54, 54, 54, 57, 57, 65, 65, 71, 71, 73, 74, 75, 83, 84, 84, 85, 85, 110, 111, 111, 114, 114, 114, 115, 121, 122, 126, 150, 150, 155, 155, 157, 161, 202, 202, 219, 222, 232, 252, 271, 271, 308, 308, 309, 309, 312, 313, 324, 350, 351, 375, 375, 381, 391, 391, 391, 410, 410, 434, 453, 453, 454, 454, 468, 468, 469, 474, 500, 505, 505, 514, 519, 519, 529, 542, 545, 561], "frequencies_at_zone_boundary_cm-1": {"M": [9, 9, 26, 26, 33, 33, 40, 40, 54, 54, 68, 68, 70, 70, 71, 71, 74, 74, 79, 79, 80, 80, 84, 84, 113, 113, 114, 114, 115, 115, 117, 117, 121, 121, 154, 154, 155, 155, 159, 159, 203, 203, 220, 220, 278, 278, 279, 279, 283, 283, 302, 302, 308, 308, 349, 349, 352, 352, 374, 374, 392, 392, 435, 435, 447, 447, 452, 452, 452, 452, 454, 454, 470, 470, 508, 508, 518, 518, 527, 527, 543, 543, 552, 552], "Z": [25, 25, 38, 38, 48, 48, 51, 51, 54, 54, 59, 59, 63, 63, 67, 67, 69, 69, 71, 71, 100, 100, 106, 106, 110, 110, 113, 113, 129, 129, 132, 132, 144, 144, 146, 146, 161, 161, 174, 174, 176, 176, 184, 184, 242, 242, 266, 266, 301, 301, 313, 313, 355, 355, 359, 359, 367, 367, 370, 370, 388, 388, 392, 392, 423, 423, 456, 456, 472, 472, 474, 474, 503, 503, 514, 514, 520, 520, 526, 526, 531, 531, 543, 543], "X": [26, 26, 32, 32, 34, 34, 39, 39, 47, 47, 65, 65, 70, 70, 71, 71, 75, 75, 78, 78, 79, 79, 88, 88, 109, 109, 111, 111, 115, 115, 121, 121, 124, 124, 154, 154, 154, 154, 158, 158, 200, 200, 220, 220, 254, 254, 280, 280, 294, 294, 309, 309, 324, 324, 347, 347, 350, 350, 374, 374, 398, 398, 412, 412, 452, 452, 452, 452, 458, 458, 464, 464, 465, 465, 508, 508, 509, 509, 525, 525, 543, 543, 556, 556], "R": [30, 30, 35, 35, 43, 43, 48, 48, 55, 55, 57, 57, 62, 62, 62, 62, 77, 77, 80, 80, 100, 100, 106, 106, 109, 109, 112, 112, 128, 128, 129, 129, 144, 144, 146, 146, 166, 166, 171, 171, 178, 178, 179, 179, 254, 254, 275, 275, 285, 285, 310, 310, 345, 345, 347, 347, 373, 373, 373, 373, 397, 397, 403, 403, 432, 432, 437, 437, 472, 472, 475, 475, 505, 505, 510, 510, 523, 523, 527, 527, 535, 535, 535, 535], "A": [35, 35, 35, 35, 44, 44, 44, 44, 50, 50, 50, 50, 71, 71, 71, 71, 74, 74, 74, 74, 104, 104, 104, 104, 107, 107, 107, 107, 129, 129, 129, 129, 145, 145, 145, 145, 173, 173, 173, 173, 177, 177, 177, 177, 277, 277, 277, 277, 281, 281, 281, 281, 359, 359, 359, 359, 367, 367, 367, 367, 393, 393, 393, 393, 435, 435, 435, 435, 474, 474, 474, 474, 508, 508, 508, 508, 529, 529, 529, 529, 531, 531, 531, 531]}, "dispersion_cm-1": {"(ζ, 0, 0)": {"ζ = 0": [0, 0, 0, 33, 33, 42, 50, 54, 54, 54, 57, 64, 65, 65, 71, 71, 73, 74, 75, 83, 84, 85, 85, 86, 110, 111, 111, 114, 115, 115, 115, 121, 122, 126, 150, 155, 155, 157, 160, 161, 202, 203, 219, 222, 232, 252, 271, 285, 308, 309, 309, 312, 313, 324, 332, 350, 351, 375, 380, 381, 391, 391, 391, 410, 434, 453, 453, 454, 454, 468, 468, 469, 470, 474, 500, 505, 511, 514, 519, 529, 542, 545, 550, 561], "ζ = 1/4*": [13, 17, 21, 33, 33, 37, 45, 49, 50, 51, 62, 64, 67, 69, 71, 73, 73, 74, 74, 82, 83, 83, 86, 88, 110, 110, 110, 111, 112, 119, 119, 121, 122, 126, 151, 155, 155, 157, 158, 160, 201, 202, 219, 221, 240, 261, 266, 288, 299, 305, 309, 309, 318, 329, 330, 350, 350, 367, 375, 375, 394, 397, 402, 412, 439, 453, 453, 455, 457, 463, 465, 467, 468, 470, 503, 507, 511, 512, 521, 528, 542, 545, 552, 560], "ζ = 1/2": [26, 26, 32, 32, 34, 34, 39, 39, 47, 47, 65, 65, 70, 70, 71, 71, 75, 75, 78, 78, 79, 79, 88, 88, 109, 109, 111, 111, 115, 115, 121, 121, 124, 124, 154, 154, 154, 154, 158, 158, 200, 200, 220, 220, 254, 254, 280, 280, 294, 294, 309, 309, 324, 324, 347, 347, 350, 350, 374, 374, 398, 398, 412, 412, 452, 452, 452, 452, 458, 458, 464, 464, 465, 465, 508, 508, 509, 509, 525, 525, 543, 543, 556, 556]}, "(ζ, ζ, 0)": {"ζ = 0": [0, 0, 0, 33, 33, 42, 50, 54, 54, 54, 57, 64, 65, 65, 71, 71, 73, 74, 75, 83, 84, 85, 85, 86, 110, 111, 111, 114, 115, 115, 115, 121, 122, 126, 150, 155, 155, 157, 160, 161, 202, 203, 219, 222, 232, 252, 271, 285, 308, 309, 309, 312, 313, 324, 332, 350, 351, 375, 380, 381, 391, 391, 391, 410, 434, 453, 453, 454, 454, 468, 468, 469, 470, 474, 500, 505, 511, 514, 519, 529, 542, 545, 550, 561], "ζ = 1/4*": [-2, 17, 33, 34, 34, 36, 37, 44, 46, 55, 64, 67, 68, 69, 72, 72, 73, 74, 74, 76, 81, 85, 86, 87, 109, 109, 112, 113, 114, 115, 120, 121, 121, 126, 151, 155, 155, 157, 158, 160, 201, 202, 219, 221, 248, 266, 273, 281, 298, 301, 308, 309, 309, 324, 336, 350, 350, 363, 374, 374, 392, 398, 411, 420, 442, 452, 452, 455, 459, 459, 459, 463, 469, 470, 505, 509, 511, 515, 522, 528, 542, 544, 551, 558], "ζ = 1/2": [9, 9, 26, 26, 33, 33, 40, 40, 54, 54, 68, 68, 70, 70, 71, 71, 74, 74, 79, 79, 80, 80, 84, 84, 113, 113, 114, 114, 115, 115, 117, 117, 121, 121, 154, 154, 155, 155, 159, 159, 203, 203, 220, 220, 278, 278, 279, 279, 283, 283, 302, 302, 308, 308, 349, 349, 352, 352, 374, 374, 392, 392, 435, 435, 447, 447, 452, 452, 452, 452, 454, 454, 470, 470, 508, 508, 518, 518, 527, 527, 543, 543, 552, 552]}, "(0, 0, ζ)": {"ζ = 0": [0, 0, 0, 33, 33, 42, 50, 54, 54, 54, 57, 57, 65, 65, 71, 73, 73, 74, 75, 83, 84, 84, 85, 85, 110, 111, 111, 114, 115, 115, 115, 121, 126, 137, 150, 150, 155, 155, 157, 161, 202, 202, 219, 222, 232, 252, 271, 271, 308, 308, 309, 309, 312, 313, 324, 350, 375, 375, 381, 391, 391, 391, 410, 410, 410, 434, 453, 454, 454, 468, 468, 469, 474, 500, 505, 505, 514, 519, 519, 529, 542, 545, 554, 561], "ζ = 1/4*": [15, 15, 36, 36, 39, 49, 49, 52, 53, 54, 54, 56, 66, 66, 70, 71, 71, 71, 74, 74, 89, 96, 96, 104, 110, 110, 110, 112, 114, 114, 127, 127, 139, 150, 150, 150, 153, 154, 154, 155, 193, 193, 208, 209, 235, 249, 269, 269, 304, 304, 312, 314, 329, 329, 334, 359, 375, 376, 376, 377, 385, 385, 406, 406, 429, 431, 431, 463, 463, 468, 471, 471, 500, 504, 504, 505, 517, 517, 518, 533, 535, 540, 551, 551], "ζ = 1/2": [25, 25, 38, 38, 48, 48, 51, 51, 54, 54, 59, 59, 63, 63, 67, 67, 69, 69, 71, 71, 100, 100, 106, 106, 110, 110, 113, 113, 129, 129, 132, 132, 144, 144, 146, 146, 161, 161, 174, 174, 176, 176, 184, 184, 242, 242, 266, 266, 301, 301, 313, 313, 355, 355, 359, 359, 367, 367, 370, 370, 388, 388, 392, 392, 423, 423, 456, 456, 472, 472, 474, 474, 503, 503, 514, 514, 520, 520, 526, 526, 531, 531, 543, 543]}}, "density_of_states": {"bin_width_cm-1": 40, "percent_of_modes": [6, 18, 12, 11, 4, 2, 4, 6, 5, 6, 5, 8, 6, 8, 0]}, "mean_frequency_cm-1": 250, "mean_frequency_by_element_cm-1": {"Pb": 103, "O": 360}, "debye_temperature_of_the_mean_frequency_K": 479, "widest_gap_cm-1": 10, "branch_groups": [{"branches": 44, "range_cm-1": [0, 222], "kinetic_energy_percent": {"Pb": 78, "O": 22}}, {"branches": 40, "range_cm-1": [232, 561], "kinetic_energy_percent": {"O": 96}}], "zero_point_energy_meV_per_atom": 46.4, "vibrational_free_energy_meV_per_atom": {"50 K": 45, "100 K": 41, "200 K": 23, "298 K": -5, "600 K": -128, "1000 K": -348}, "vibrational_entropy_J_per_K_mol_atoms": {"50 K": 5.3, "100 K": 12.0, "200 K": 22.6, "298 K": 30.6, "600 K": 46.5, "1000 K": 58.9}, "isochoric_heat_capacity_J_per_K_mol_atoms": {"50 K": 7.3, "100 K": 12.3, "200 K": 18.4, "298 K": 21.3, "600 K": 23.9, "1000 K": 24.6}, "isochoric_specific_heat_at_298_K_J_per_g_K": 0.218, "mean_on_site_force_constant_N_per_m": {"Pb": 205, "O": 141}, "rms_displacement_along_one_axis_at_298_K_Å": null, "rms_displacement_along_one_axis_at_0_K_Å": null, "rms_displacement_by_axis_at_298_K_Å": null}, "measured": ["The measured heat capacity is 20.99 J/(K·mol of atoms), at 298 K (quoted by the CRC Handbook of Chemistry and Physics, 2000).", "The measured standard entropy is 30.19 J/(K·mol of atoms), at 298 K (quoted by the CRC Handbook of Chemistry and Physics, 2000).", "The measured highest Raman-active phonon that isn't an LO mode is 548 cm⁻¹, at room temperature, by Raman spectroscopy (Li et al., Materials, 2024).", "A measured heat capacity is at constant pressure, and so tends to lie above one at constant volume. It also includes any share of the spins and of the conduction electrons.", "A measured entropy includes any share of the spins and of the conduction electrons, and what expansion adds, which a value at a fixed volume leaves out.", "A measured frequency includes anharmonicity, which a harmonic one leaves out, and a mode that the measurement doesn't see can lie higher.", "Measured: heat capacity 146.9 J/(mol K) (298 K).", "Measured: heat capacity 146.86 J/(mol K) (298 K).", "Measured: highest zone-centre phonon 548 cm⁻¹ (minium, powder, 295 K, micro-Raman).", "Measured: standard entropy 211.3 J/(mol K) (298.15 K).", "Measured: standard entropy 212 J/(mol K) (tetragonal, 298 K).", "Measured: standard entropy 211.3 J/(mol K), or 30.19 J/(K·mol of atoms) (minium, 298 K)."], "structure": {"cell": {"a": 8.902, "c": 6.631}, "sites": [["Pb", "4d", 0, 0.5, 0.25], ["Pb", "8h", 0.1453, 0.1641, 0], ["O", "8g", 0.3289, 0.8289, 0.25], ["O", "8h", 0.0945, 0.6342, 0]], "relaxed_in": "r²SCAN", "starting_structure": "a measured one from the Crystallography Open Database"}, "ground_state": {"method": "r²SCAN", "program": "dft", "energy_above_hull_meV_per_atom": 0, "magnetic_order": "none"}, "notes_on_the_results": {"notes": ["The optical frequencies at Γ are without the shift of the longitudinal modes, which takes none above the highest.", "The zone's boundary is listed only where a wave doubles the cell. The softest mode there has 92% of its kinetic energy on Pb, and moves the atoms mostly perpendicular to c. Pb moves furthest.", "A mode at Γ or on the zone's boundary is too soft, beside the calculation's noise, to be sure of its frequency or that it's real, so the displacements are unsettled and may be far off, and the sums at 50 to 200 K are less sure than the rest."]}, "run_times": {"this_property": ["r²SCAN single point (28 atoms, 64 k-points): 49 s on 4 vCPUs (AMD EPYC).", "r²SCAN single point, 57 runs: from 25 s (28 atoms, 64 k-points) to 84 s (56 atoms, 32 k-points) on 16 vCPUs (AMD EPYC), summing to 54 min.", "r²SCAN DFPT permittivity and Born charges with their ground state (28 atoms, 36 k-points, further k-points of its own for the field's response): 29 s on 16 vCPUs (AMD EPYC).", "phonopy, phonon spectrum and thermal properties from given force constants (28 atoms): 5 s on 4 vCPUs (Intel Xeon).", "phonopy, phonon density of states from given force constants (28 atoms): 3 s on 4 vCPUs (Intel Xeon).", "phonopy, phonon dispersion from given force constants (28 atoms): 2 s on 4 vCPUs (Intel Xeon).", "Together these used 15 vCPU-hours."]}}